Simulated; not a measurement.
{"formula": "LiPaTa2O8", "space_group": "C2/m", "property": "orbital make-up of the electronic states", "method": {"name": "r²SCAN, with Löwdin's projections of the states", "program": "our DFT code", "known_error": "In our tests on 61 crystals, our DFT code and VASP agreed within 0.05 eV on a centre and 1 point on a share nine times in ten, but another choice of orbitals often changes a share by 10 to 60% of itself, and typically moves a centre by 0.1 eV, or by 0.3 for an early metal's d and 0.7 for a metal's p."}, "notes": ["Our DFT code projects the states on free atoms' orbitals, made orthogonal by Löwdin's method, and our own script averages over energy, so counts and shares are approximate.", "A shell's centre is the mean energy of the middle 80% of its filled states, over all its element's atoms, and its marks are the means around their 10% and 90% points. Its count includes its share of the bonds, so a formally empty shell has one too.", "What a shell has below the lowest energy that is counted, as in the 2s bands of N, O and F, is left out, so its count can be short.", "Energies are from the valence-band top, and states are counted down to −12 eV. A shell may have gaps between its marks, so its centre is a mean and needn't be a level. Weight in a distant band can pull a mark far out, and the centre too.", "In reality the 5f states of Pa are much changed by spin–orbit coupling and by correlation, which are left out, so their figures are only a rough guide.", "The shares of the highest filled and the lowest empty state are means over any states that are degenerate with them. Those within 0.3 eV can differ, since a flatter band nearby can outweigh that state.", "The rest of the states lies in shells that aren't named, such as most elements' outer s, or in no orbital, as between the atoms. Most metals' empty p shells aren't projected on, so their neighbours' counts and shares take in part of that weight.", "The d shell of Pa is wide enough to take in part of the neighbours' states, so its weight in the filled states can be too high.", "These states are calculated without spin–orbit coupling, which would split Ta 5d.", "The remaining notes are on the crystal's structure and ground state.", "Few compounds of Pa have been made, so a missing competing phase is likelier than usual.", "Where empty 5f levels set the gap, that in r²SCAN can be far narrower than a hybrid functional's, and we haven't tested it against measurement.", "With spin–orbit coupling a gap in r²SCAN is usually too narrow, so it needn't be nearer the real one than the gap without."], "values": {"filled_shells": {"Pa 6d": {"electrons_per_atom": 1.6, "centre_eV": -3.35, "lower_mark_eV": -4.8, "upper_mark_eV": -1.4}, "Pa 5f": {"electrons_per_atom": 1.5, "centre_eV": -1.84, "lower_mark_eV": -3.7, "upper_mark_eV": -0.6}, "Ta 5d": {"electrons_per_atom": 2.3, "centre_eV": -3.84, "lower_mark_eV": -4.8, "upper_mark_eV": -2.1}, "O 2p": {"electrons_per_atom": 4.8, "centre_eV": -2.39, "lower_mark_eV": -4.5, "upper_mark_eV": -0.7}}, "shares_within_0.3_eV_of_the_valence_band_top_percent": {"O 2p": 91, "Pa 5f": 3, "Ta 5d": 1, "Pa 6d": 1, "the rest": 4}, "shares_within_0.3_eV_of_the_conduction_band_bottom_percent": {"Pa 5f": 69, "Ta 5d": 23, "O 2p": 5, "the rest": 3}, "shares_of_the_highest_filled_state_percent": {"O 2p": 92, "Ta 5d": 2, "Pa 5f": 2, "the rest": 5}, "shares_of_the_lowest_empty_state_percent": {"Ta 5d": 50, "Pa 5f": 28, "O 2p": 13, "the rest": 9}}, "structure": {"cell": {"a": 7.185, "b": 6.817, "c": 6.222, "beta": 90.5}, "sites": [["Li", "2a", 0, 0, 0], ["Pa", "2c", 0, 0, 0.5], ["Ta", "4i", 0.4886, 0, 0.2377], ["O", "4i", 0.3194, 0, 0.4963], ["O", "4i", 0.3227, 0, 0.9961], ["O", "8j", 0.0022, 0.2122, 0.2514]], "relaxed_in": "r²SCAN", "starting_structure": "a calculated one from the Alexandria database"}, "ground_state": {"method": "r²SCAN", "program": "our DFT code", "energy_above_hull_meV_per_atom": 83, "magnetic_order": "none"}, "run_times": {"this_property": ["Our DFT code, r²SCAN single point with density of states (12 atoms, 100 k-points, 1,089-point k-mesh for the density of states): 34 s on 16 vCPUs (Intel Xeon)."]}}